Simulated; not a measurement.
{"formula": "Ba3Sr3Ca", "space_group": "P6_3/m", "property": "magnetic moments under pressure", "method": {"name": "r²SCAN, from cells of slightly less and more volume with the shape and atoms relaxed, at 0 K", "program": "dft", "known_error": "In our tests of r²SCAN on three strongly magnetic metals, the net moment's fall with pressure was within 12% of the measured one in two of them, but three times too small in YFe₂, and in 29 crystals whose d ln m/d ln V was 1 or more, another meta-GGA found no magnetic order in half, and typically differed by a factor of two in the rest."}, "caution": "The crystal's structure or ground state is in some doubt; see the notes after the results.", "values": {"log_moment_slope_with_log_volume": -0.18, "hydrostatic_bulk_modulus_GPa": 10.9}, "structure": {"cell": {"a": 11.593, "c": 7.002}, "sites": [["Ba", "6h", 0.0583, 0.2502, 0.25], ["Sr", "6h", 0.4867, 0.3871, 0.25], ["Ca", "2c", "1/3", "2/3", 0.25]], "relaxed_in": "r²SCAN", "starting_structure": "a calculated one from the Alexandria database"}, "ground_state": {"method": "r²SCAN", "program": "dft", "energy_above_hull_meV_per_atom": 0, "magnetic_order": "ferromagnetic", "kind_of_order_is_decided_in_this_method": false}, "notes_on_the_results": {"notes": ["With 2% less and more volume (steps of 0.02 in ln V), and the shape and atoms relaxed, in the same magnetic order, the pressure changes by +0.22 and −0.21 GPa, which is a bulk modulus of 10.9 GPa. Each 1% of volume changes a by 0.31% and c by 0.37%.", "The integral of the spin density's size, which is 0.66 μB per atom, changes by +0.34% when squeezed and by −0.39% when stretched, so d ln m/d ln V is −0.18. The net moment changes by +0.006 and −0.005 μB per formula unit.", "The remaining notes are on the crystal's structure and ground state.", "DFT often gives a metal weak moments that the real one lacks, so this one's may not be real."]}, "run_times": {"this_property": ["r²SCAN relaxation in a fixed cell, 5 runs (14 atoms, 175 k-points, spin-polarised): from 46 s (1 step) to 72 s (3 steps) on 16 vCPUs (AMD EPYC), summing to 4.8 min."]}}